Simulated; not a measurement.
{"material": "amorphous SiO₂ on GaSb", "family": "amorphous insulators on silicon, germanium and other cubic channels", "design": {"channel": "GaSb", "host": "Si", "guest": null, "share": 0.4, "nitrogen": 0}, "what": "one periodic stack of amorphous SiO₂ and GaSb(001), with two interfaces", "formula": "Ga48O128Sb40Si58", "method": "A stack is periodic, with two abrupt interfaces on GaSb(001), and has no native oxide, interlayer, hydrogen or fixed charge. Both of the channel's faces end in Ga. The insulator has just enough extra anions to take the electrons of the faces' cut bonds. The insulator was melted and quenched between the faces by the learned potential PET-MAD, with every mass set to 25 u, under restraints that keep the channel whole, its back bonds free of anions, the anions apart and the film unpolarised. Then r²SCAN relaxed it for up to about eight steps at one k-point, with the channel's inner planes held, and lined up the two sides by the potentials at their atoms. The insulator's edges are medians over 6 cells of the glass alone, which PET-MAD quenched and r²SCAN relaxed. They are from PBE0 with 1/ε∞ of exact exchange, in one snapshot of PET-MAD's zero-point and 300 K vibrations. The channel's edges are HSE06's at r²SCAN's lattice, with the valence edge raised as spin–orbit coupling raises r²SCAN's. The code is our DFT code, but for the channel's lattice and spin–orbit shift and the glass's ε∞, which are VASP's.", "check_against_measurements": {"summary": "This method failed its check, against internal photoemission from one group on 12 channels and photoemission from seven groups on silicon. Between channels, a change in the insulator's conduction edge over the channel's valence edge was 0.68 eV off (root mean square), where 0.5 was allowed and predicting no change gives 0.70. A change of insulator was 0.69 eV off for electrons, against 0.64, and 0.87 for holes, against 0.92. Without silica, both were about twice as far off as predicting no change. Against internal photoemission, the conduction edges of insulators other than silica lay 0.5 eV too low on silicon, on average, and 0.5 eV too high on germanium. Barriers for holes were 0.7 eV too high on average, and Al₂O₃'s and HfO₂'s on silicon 0.9 to 2.3 eV too high. Nine of the alloy channels weren't compared, SiGe among them. The channel's gap, which the barrier for electrons subtracts, is unchecked, as are the density, the permittivity and the bonds.", "properties": {}}, "caveats": ["The potential feels no long-range field, and it sets where the ions near the interface end up, and so the interface's dipole. Melting eight pairs again in r²SCAN moved their mean barriers by up to 0.7 eV, and the standard errors leave that out.", "A stack has a gap if r²SCAN gives it over 0.3 eV at its one k-point. The others are averaged in, and the mean is unsound if they are the majority.", "By our own rule, a cell is partly crystallised if its cations' strongest Bragg peak is over half a perfect crystal's. Glassy ones have 0.15 to 0.4 of it, and some lie between.", "The hybrid's gaps of these glasses can miss those of real films by about 2 eV either way. Silica's is 9.9 eV against a measured 8.9 (Afanas'ev and Stesmans, 2000)."], "this_stack": {"electron_barrier_ev": 3.392, "hole_barrier_ev": 5.921, "r2scan_gap_at_one_k_point_ev": 0.673}, "mean_of_all_stacks": {"electron_barrier_ev": 3.884, "hole_barrier_ev": 5.429, "percent_with_a_gap": 70.0}, "partly_crystallised": false, "strongest_bragg_peak_of_the_cations": 0.143, "mean_atom_of_the_channel_faces": {"bonds_to_insulator_anions": 1.875, "bonds_to_insulator_cations": 0.062, "bonds_along_the_face": 0.0, "share_with_under_four_bonds": 0.25}, "largest_force_left_ev_angstrom": 0.053, "quench_ps": 13.8, "structure_from_learned_potential": {"lattice_angstrom": [[12.272, 0.0, 0.0], [0.0, 12.272, 0.0], [0.0, 0.0, 34.402]], "sites_fractional": [["Ga", 0.0061, 0.0715, 0.4523], ["Ga", 0.2263, 0.2575, 0.4342], ["Ga", 0.9431, 0.479, 0.4654], ["Ga", 0.266, 0.7632, 0.4387], ["Ga", 0.4615, 0.9595, 0.454], ["Ga", 0.7112, 0.2604, 0.4582], ["Ga", 0.517, 0.5122, 0.4405], ["Ga", 0.7397, 0.732, 0.4306], ["Sb", 0.1049, 0.3974, 0.3992], ["Sb", 0.3656, 0.1115, 0.4044], ["Sb", 0.1182, 0.8971, 0.408], ["Sb", 0.3802, 0.6261, 0.397], ["Sb", 0.6178, 0.3661, 0.399], ["Sb", 0.8613, 0.1511, 0.4048], ["Sb", 0.6146, 0.8843, 0.4016], ["Sb", 0.8865, 0.6046, 0.4018], ["Ga", 0.9995, 0.2549, 0.3574], ["Ga", 0.245, 0.997, 0.3568], ["Ga", 0.0084, 0.7543, 0.3601], ["Ga", 0.2473, 0.4986, 0.3565], ["Ga", 0.4913, 0.2391, 0.3574], ["Ga", 0.7537, 0.0082, 0.3593], ["Ga", 0.5026, 0.7536, 0.3553], ["Ga", 0.7479, 0.4923, 0.3568], ["Sb", 0.125, 0.125, 0.3121], ["Sb", 0.375, 0.375, 0.3121], ["Sb", 0.125, 0.625, 0.3121], ["Sb", 0.375, 0.875, 0.3121], ["Sb", 0.625, 0.125, 0.3121], ["Sb", 0.875, 0.375, 0.3121], ["Sb", 0.625, 0.625, 0.3121], ["Sb", 0.875, 0.875, 0.3121], ["Ga", 0.0, 0.0, 0.2675], ["Ga", 0.25, 0.25, 0.2675], ["Ga", 0.0, 0.5, 0.2675], ["Ga", 0.25, 0.75, 0.2675], ["Ga", 0.5, 0.0, 0.2675], ["Ga", 0.75, 0.25, 0.2675], ["Ga", 0.5, 0.5, 0.2675], ["Ga", 0.75, 0.75, 0.2675], ["Sb", 0.125, 0.375, 0.223], ["Sb", 0.375, 0.125, 0.223], ["Sb", 0.125, 0.875, 0.223], ["Sb", 0.375, 0.625, 0.223], ["Sb", 0.625, 0.375, 0.223], ["Sb", 0.875, 0.125, 0.223], ["Sb", 0.625, 0.875, 0.223], ["Sb", 0.875, 0.625, 0.223], ["Ga", 0.0, 0.25, 0.1784], ["Ga", 0.25, 0.0, 0.1784], ["Ga", 0.0, 0.75, 0.1784], ["Ga", 0.25, 0.5, 0.1784], ["Ga", 0.5, 0.25, 0.1784], ["Ga", 0.75, 0.0, 0.1784], ["Ga", 0.5, 0.75, 0.1784], ["Ga", 0.75, 0.5, 0.1784], ["Sb", 0.125, 0.125, 0.1338], ["Sb", 0.375, 0.375, 0.1338], ["Sb", 0.125, 0.625, 0.1338], ["Sb", 0.375, 0.875, 0.1338], ["Sb", 0.625, 0.125, 0.1338], ["Sb", 0.875, 0.375, 0.1338], ["Sb", 0.625, 0.625, 0.1338], ["Sb", 0.875, 0.875, 0.1338], ["Ga", 0.9976, 0.0021, 0.0871], ["Ga", 0.2479, 0.2539, 0.0856], ["Ga", 0.008, 0.4955, 0.0865], ["Ga", 0.2539, 0.7424, 0.0912], ["Ga", 0.4986, 0.0052, 0.0928], ["Ga", 0.747, 0.254, 0.0884], ["Ga", 0.511, 0.4868, 0.0897], ["Ga", 0.7614, 0.7443, 0.0901], ["Sb", 0.1213, 0.3677, 0.0359], ["Sb", 0.3857, 0.1138, 0.0417], ["Sb", 0.1375, 0.8713, 0.0476], ["Sb", 0.3873, 0.6193, 0.05], ["Sb", 0.6129, 0.3548, 0.0401], ["Sb", 0.8712, 0.1356, 0.0419], ["Sb", 0.6401, 0.8912, 0.0562], ["Sb", 0.89, 0.6306, 0.0419], ["Ga", 0.952, 0.2722, 0.9887], ["Ga", 0.3194, 0.9298, 0.0095], ["Ga", 0.0503, 0.7312, 0.9986], ["Ga", 0.2836, 0.4847, 0.0039], ["Ga", 0.5228, 0.1578, 0.9834], ["Ga", 0.7309, 0.0107, 0.0015], ["Ga", 0.5196, 0.7596, 0.0179], ["Ga", 0.7803, 0.4638, 0.0153], ["O", 0.5322, 0.293, 0.692], ["O", 0.8008, 0.4166, 0.5566], ["O", 0.3871, 0.9691, 0.7005], ["O", 0.4107, 0.4317, 0.6044], ["O", 0.523, 0.9318, 0.7581], ["O", 0.4841, 0.8485, 0.832], ["O", 0.3022, 0.3521, 0.4638], ["O", 0.1778, 0.5687, 0.9045], ["Si", 0.4979, 0.757, 0.5983], ["O", 0.9344, 0.961, 0.905], ["O", 0.0817, 0.9879, 0.5462], ["Si", 0.5957, 0.1407, 0.5899], ["O", 0.4829, 0.4203, 0.9046], ["Si", 0.6609, 0.7339, 0.9453], ["Si", 0.223, 0.1874, 0.6386], ["Si", 0.4503, 0.6653, 0.9101], ["O", 0.8487, 0.6042, 0.5845], ["O", 0.0051, 0.9271, 0.6277], ["O", 0.146, 0.9929, 0.9027], ["O", 0.5468, 0.7226, 0.5055], ["O", 0.3136, 0.1254, 0.8746], ["O", 0.7592, 0.1306, 0.8123], ["O", 0.0862, 0.4727, 0.6767], ["Si", 0.7451, 0.5484, 0.7437], ["O", 0.2354, 0.3754, 0.791], ["Si", 0.1805, 0.8832, 0.8805], ["O", 0.0678, 0.9735, 0.7726], ["O", 0.0731, 0.8718, 0.8522], ["Si", 0.3307, 0.0857, 0.7087], ["Si", 0.4118, 0.3483, 0.9346], ["Si", 0.8941, 0.5104, 0.555], ["O", 0.6336, 0.6101, 0.4501], ["Si", 0.9907, 0.0835, 0.5409], ["Si", 0.5007, 0.9115, 0.7127], ["O", 0.0969, 0.6903, 0.6695], ["O", 0.809, 0.2438, 0.7477], ["Si", 0.3471, 0.1094, 0.8292], ["O", 0.1618, 0.0745, 0.6282], ["O", 0.3149, 0.1568, 0.6703], ["Si", 0.6142, 0.566, 0.6678], ["O", 0.5889, 0.424, 0.5626], ["O", 0.9715, 0.6014, 0.9219], ["O", 0.9715, 0.7964, 0.9518], ["Si", 0.9305, 0.8446, 0.6012], ["Si", 0.1225, 0.3171, 0.7766], ["O", 0.1575, 0.8024, 0.7368], ["O", 0.937, 0.3112, 0.8672], ["O", 0.5459, 0.0409, 0.6155], ["Si", 0.4929, 0.4797, 0.8629], ["O", 0.4725, 0.4618, 0.4877], ["Si", 0.1822, 0.7713, 0.6915], ["Si", 0.1216, 0.4645, 0.5519], ["Si", 0.9535, 0.4102, 0.8359], ["O", 0.8286, 0.4503, 0.7336], ["O", 0.652, 0.8572, 0.9274], ["Si", 0.6232, 0.9496, 0.6366], ["Si", 0.24, 0.2025, 0.9026], ["O", 0.5963, 0.4503, 0.64], ["O", 0.4202, 0.4301, 0.8283], ["O", 0.5274, 0.1757, 0.5524], ["O", 0.1847, 0.6645, 0.4667], ["O", 0.937, 0.0578, 0.499], ["O", 0.6888, 0.3256, 0.8074], ["O", 0.4449, 0.6011, 0.8694], ["O", 0.1115, 0.187, 0.7851], ["O", 0.359, 0.3411, 0.5382], ["Si", 0.0528, 0.2803, 0.4997], ["Si", 0.0468, 0.8529, 0.7557], ["O", 0.1237, 0.2303, 0.883], ["O", 0.1484, 0.5875, 0.5388], ["O", 0.3019, 0.315, 0.9113], ["Si", 0.9446, 0.935, 0.9504], ["O", 0.8651, 0.3897, 0.9834], ["O", 0.1343, 0.2716, 0.6562], ["O", 0.8674, 0.7669, 0.6314], ["O", 0.4883, 0.0264, 0.4995], ["O", 0.6811, 0.5306, 0.7837], ["O", 0.1895, 0.7781, 0.9093], ["O", 0.0532, 0.4034, 0.9226], ["O", 0.8386, 0.9049, 0.5746], ["O", 0.8353, 0.4647, 0.8291], ["O", 0.9889, 0.7594, 0.7848], ["Si", 0.5312, 0.9453, 0.8044], ["Si", 0.8037, 0.0254, 0.5894], ["O", 0.4989, 0.9819, 0.8959], ["O", 0.2107, 0.1498, 0.9456], ["O", 0.3673, 0.2294, 0.8136], ["Si", 0.0724, 0.3454, 0.6879], ["O", 0.6245, 0.053, 0.9585], ["O", 0.6118, 0.2428, 0.6206], ["O", 0.9202, 0.5502, 0.511], ["O", 0.2956, 0.703, 0.6922], ["O", 0.9131, 0.0941, 0.5795], ["O", 0.5717, 0.6505, 0.9272], ["O", 0.9097, 0.5751, 0.6586], ["Si", 0.5247, 0.4892, 0.5955], ["Si", 0.0238, 0.5864, 0.6824], ["O", 0.6944, 0.3731, 0.4927], ["O", 0.3817, 0.8364, 0.4775], ["O", 0.3798, 0.4133, 0.9738], ["O", 0.6527, 0.5396, 0.7105], ["O", 0.1629, 0.6568, 0.9746], ["Si", 0.5007, 0.2513, 0.7359], ["O", 0.1959, 0.8821, 0.595], ["Si", 0.6198, 0.9814, 0.9156], ["O", 0.0412, 0.2062, 0.5385], ["O", 0.0461, 0.0019, 0.9693], ["O", 0.8644, 0.9531, 0.836], ["O", 0.016, 0.3722, 0.7967], ["Si", 0.4017, 0.3517, 0.4935], ["Si", 0.2092, 0.6745, 0.5122], ["O", 0.9494, 0.8277, 0.7227], ["O", 0.1114, 0.1948, 0.4678], ["O", 0.3003, 0.9044, 0.8625], ["O", 0.489, 0.6031, 0.6707], ["O", 0.292, 0.2432, 0.6036], ["O", 0.7828, 0.6894, 0.9358], ["Si", 0.1605, 0.0693, 0.7734], ["O", 0.5996, 0.8313, 0.615], ["Si", 0.164, 0.026, 0.9473], ["O", 0.7066, 0.6303, 0.6442], ["O", 0.1794, 0.8002, 0.5239], ["O", 0.9954, 0.6093, 0.7278], ["O", 0.6592, 0.9495, 0.8141], ["O", 0.2538, 0.9472, 0.9637], ["Si", 0.926, 0.7104, 0.7457], ["O", 0.4422, 0.3521, 0.7584], ["O", 0.4883, 0.7821, 0.7066], ["O", 0.4833, 0.2408, 0.9439], ["Si", 0.0575, 0.5195, 0.9008], ["Si", 0.7483, 0.0187, 0.8376], ["Si", 0.7073, 0.4502, 0.8195], ["Si", 0.6904, 0.4403, 0.5319], ["O", 0.2527, 0.0446, 0.8057], ["O", 0.8017, 0.6678, 0.7465], ["O", 0.9447, 0.3109, 0.6914], ["O", 0.3486, 0.6366, 0.9391], ["Si", 0.4169, 0.7135, 0.6759], ["O", 0.0277, 0.5045, 0.8556], ["O", 0.4078, 0.7638, 0.6326], ["Si", 0.3644, 0.3505, 0.7972], ["Si", 0.6577, 0.6627, 0.4937], ["O", 0.5274, 0.6223, 0.5928], ["Si", 0.6202, 0.3176, 0.6584], ["O", 0.4626, 0.0494, 0.8207], ["O", 0.9013, 0.7692, 0.8781], ["O", 0.2091, 0.4281, 0.5839], ["O", 0.1253, 0.3302, 0.7302], ["O", 0.1237, 0.3857, 0.5137], ["O", 0.4724, 0.2423, 0.4843], ["Si", 0.903, 0.7114, 0.9201], ["Si", 0.4286, 0.8862, 0.8729], ["O", 0.4454, 0.81, 0.5596], ["O", 0.3405, 0.6644, 0.5197], ["Si", 0.7175, 0.221, 0.7813], ["O", 0.8341, 0.9419, 0.9735], ["O", 0.2155, 0.0716, 0.7307], ["O", 0.0145, 0.7895, 0.5707], ["O", 0.7054, 0.0307, 0.8831], ["O", 0.7524, 0.7481, 0.4837], ["Si", 0.8305, 0.3312, 0.7129], ["Si", 0.8328, 0.6414, 0.6287], ["O", 0.6448, 0.7232, 0.9913], ["Si", 0.5407, 0.1458, 0.5057], ["O", 0.0051, 0.4615, 0.5736], ["O", 0.5969, 0.9487, 0.683], ["O", 0.7488, 0.9941, 0.6322], ["O", 0.1837, 0.8882, 0.6697], ["Si", 0.3188, 0.3573, 0.5818], ["Si", 0.2205, 0.6665, 0.932], ["Si", 0.118, 0.865, 0.5574], ["O", 0.6225, 0.4808, 0.8533], ["O", 0.6604, 0.1463, 0.486], ["O", 0.4314, 0.7917, 0.9039], ["O", 0.4148, 0.1529, 0.7354], ["O", 0.7378, 0.3247, 0.6786], ["Si", 0.0179, 0.2856, 0.9038], ["O", 0.6868, 0.5711, 0.5248], ["O", 0.7089, 0.099, 0.5706], ["Si", 0.1368, 0.9454, 0.6307], ["O", 0.6055, 0.1973, 0.7575], ["Si", 0.427, 0.7629, 0.5155], ["Si", 0.9457, 0.8896, 0.8652], ["O", 0.4291, 0.8483, 0.9926], ["O", 0.9719, 0.2164, 0.9398], ["O", 0.945, 0.3321, 0.479]]}, "structure_after_r2scan": {"lattice_angstrom": [[12.272, 0.0, 0.0], [0.0, 12.272, 0.0], [0.0, 0.0, 34.402]], "sites_fractional": [["Ga", 0.0016, 0.0787, 0.4518], ["Ga", 0.222, 0.2609, 0.4335], ["Ga", 0.9325, 0.4853, 0.4648], ["Ga", 0.2603, 0.7686, 0.438], ["Ga", 0.4549, 0.9637, 0.4534], ["Ga", 0.7051, 0.2626, 0.4574], ["Ga", 0.5103, 0.5154, 0.4396], ["Ga", 0.733, 0.7381, 0.4311], ["Sb", 0.1022, 0.4013, 0.3984], ["Sb", 0.3591, 0.1138, 0.4044], ["Sb", 0.1145, 0.9025, 0.4081], ["Sb", 0.3757, 0.6316, 0.3972], ["Sb", 0.6117, 0.368, 0.399], ["Sb", 0.8572, 0.1559, 0.4043], ["Sb", 0.6105, 0.8883, 0.4017], ["Sb", 0.8788, 0.6111, 0.4028], ["Ga", 0.9996, 0.2555, 0.3566], ["Ga", 0.2436, 0.9968, 0.3561], ["Ga", 0.0071, 0.7544, 0.3604], ["Ga", 0.2479, 0.4996, 0.356], ["Ga", 0.4893, 0.2379, 0.3573], ["Ga", 0.7537, 0.0085, 0.3591], ["Ga", 0.503, 0.7544, 0.3551], ["Ga", 0.7461, 0.4919, 0.357], ["Sb", 0.125, 0.125, 0.3121], ["Sb", 0.375, 0.375, 0.3121], ["Sb", 0.125, 0.625, 0.3121], ["Sb", 0.375, 0.875, 0.3121], ["Sb", 0.625, 0.125, 0.3121], ["Sb", 0.875, 0.375, 0.3121], ["Sb", 0.625, 0.625, 0.3121], ["Sb", 0.875, 0.875, 0.3121], ["Ga", 0.0, 0.0, 0.2675], ["Ga", 0.25, 0.25, 0.2675], ["Ga", 0.0, 0.5, 0.2675], ["Ga", 0.25, 0.75, 0.2675], ["Ga", 0.5, 0.0, 0.2675], ["Ga", 0.75, 0.25, 0.2675], ["Ga", 0.5, 0.5, 0.2675], ["Ga", 0.75, 0.75, 0.2675], ["Sb", 0.125, 0.375, 0.223], ["Sb", 0.375, 0.125, 0.223], ["Sb", 0.125, 0.875, 0.223], ["Sb", 0.375, 0.625, 0.223], ["Sb", 0.625, 0.375, 0.223], ["Sb", 0.875, 0.125, 0.223], ["Sb", 0.625, 0.875, 0.223], ["Sb", 0.875, 0.625, 0.223], ["Ga", 0.0, 0.25, 0.1784], ["Ga", 0.25, 0.0, 0.1784], ["Ga", 0.0, 0.75, 0.1784], ["Ga", 0.25, 0.5, 0.1784], ["Ga", 0.5, 0.25, 0.1784], ["Ga", 0.75, 0.0, 0.1784], ["Ga", 0.5, 0.75, 0.1784], ["Ga", 0.75, 0.5, 0.1784], ["Sb", 0.125, 0.125, 0.1338], ["Sb", 0.375, 0.375, 0.1338], ["Sb", 0.125, 0.625, 0.1338], ["Sb", 0.375, 0.875, 0.1338], ["Sb", 0.625, 0.125, 0.1338], ["Sb", 0.875, 0.375, 0.1338], ["Sb", 0.625, 0.625, 0.1338], ["Sb", 0.875, 0.875, 0.1338], ["Ga", 0.9971, 0.0027, 0.0873], ["Ga", 0.248, 0.2529, 0.0857], ["Ga", 0.0077, 0.4952, 0.0865], ["Ga", 0.2535, 0.7417, 0.091], ["Ga", 0.4977, 0.0067, 0.0928], ["Ga", 0.747, 0.2529, 0.0881], ["Ga", 0.5079, 0.4876, 0.089], ["Ga", 0.7616, 0.7447, 0.0901], ["Sb", 0.1188, 0.3639, 0.0354], ["Sb", 0.383, 0.1125, 0.0412], ["Sb", 0.1356, 0.8722, 0.0475], ["Sb", 0.3861, 0.6196, 0.0479], ["Sb", 0.6119, 0.3519, 0.0383], ["Sb", 0.8687, 0.1328, 0.0411], ["Sb", 0.6385, 0.8904, 0.0562], ["Sb", 0.8869, 0.6284, 0.0413], ["Ga", 0.9502, 0.2702, 0.9884], ["Ga", 0.3157, 0.9301, 0.0082], ["Ga", 0.0438, 0.7332, 0.9998], ["Ga", 0.2853, 0.4748, 0.0057], ["Ga", 0.5233, 0.1621, 0.9843], ["Ga", 0.7258, 0.0091, 0.0006], ["Ga", 0.517, 0.7633, 0.0169], ["Ga", 0.7785, 0.4621, 0.0137], ["O", 0.5273, 0.3018, 0.6926], ["O", 0.7938, 0.4187, 0.5571], ["O", 0.3804, 0.9729, 0.6994], ["O", 0.4048, 0.4361, 0.6042], ["O", 0.5176, 0.9331, 0.7569], ["O", 0.4756, 0.8457, 0.8299], ["O", 0.2957, 0.3579, 0.463], ["O", 0.1747, 0.567, 0.9066], ["Si", 0.4965, 0.7608, 0.5969], ["O", 0.9295, 0.9597, 0.9036], ["O", 0.0716, 0.9966, 0.5445], ["Si", 0.5868, 0.1462, 0.5894], ["O", 0.4816, 0.4114, 0.9048], ["Si", 0.6573, 0.7344, 0.9442], ["Si", 0.2157, 0.1934, 0.638], ["Si", 0.4448, 0.664, 0.9105], ["O", 0.8388, 0.6074, 0.5848], ["O", 0.9963, 0.9337, 0.6265], ["O", 0.1412, 0.9918, 0.9015], ["O", 0.5302, 0.7093, 0.5008], ["O", 0.3047, 0.1271, 0.8726], ["O", 0.7524, 0.1241, 0.8099], ["O", 0.0759, 0.4776, 0.6751], ["Si", 0.7372, 0.5483, 0.7442], ["O", 0.2281, 0.3764, 0.7931], ["Si", 0.1758, 0.8823, 0.8794], ["O", 0.0612, 0.978, 0.77], ["O", 0.0689, 0.8725, 0.8505], ["Si", 0.3259, 0.0908, 0.7071], ["Si", 0.4061, 0.341, 0.9341], ["Si", 0.8855, 0.5139, 0.5552], ["O", 0.6342, 0.6056, 0.4486], ["Si", 0.9813, 0.093, 0.5398], ["Si", 0.4938, 0.9148, 0.7115], ["O", 0.0862, 0.6959, 0.6683], ["O", 0.801, 0.243, 0.7465], ["Si", 0.3409, 0.1089, 0.8278], ["O", 0.1527, 0.0815, 0.6271], ["O", 0.3109, 0.1593, 0.6679], ["Si", 0.6063, 0.571, 0.6678], ["O", 0.5828, 0.4249, 0.5628], ["O", 0.9669, 0.5998, 0.9222], ["O", 0.9653, 0.7966, 0.9508], ["Si", 0.9207, 0.852, 0.6001], ["Si", 0.1153, 0.3221, 0.777], ["O", 0.1498, 0.8073, 0.7347], ["O", 0.9285, 0.3152, 0.8674], ["O", 0.5393, 0.0443, 0.6146], ["Si", 0.4893, 0.4751, 0.8641], ["O", 0.467, 0.4656, 0.4873], ["Si", 0.1737, 0.7765, 0.6895], ["Si", 0.1128, 0.4739, 0.5511], ["Si", 0.9483, 0.4147, 0.8368], ["O", 0.8201, 0.451, 0.7329], ["O", 0.6477, 0.8557, 0.9248], ["Si", 0.6176, 0.9545, 0.6359], ["Si", 0.2318, 0.2029, 0.9014], ["O", 0.5905, 0.4549, 0.64], ["O", 0.4181, 0.4259, 0.8289], ["O", 0.5187, 0.1798, 0.5519], ["O", 0.1798, 0.6687, 0.4658], ["O", 0.9269, 0.0682, 0.4979], ["O", 0.6983, 0.3235, 0.8103], ["O", 0.4384, 0.5947, 0.8708], ["O", 0.1042, 0.1909, 0.7828], ["O", 0.3521, 0.3464, 0.5376], ["Si", 0.046, 0.2885, 0.4988], ["Si", 0.0398, 0.8557, 0.7548], ["O", 0.1154, 0.2315, 0.8816], ["O", 0.133, 0.5977, 0.5376], ["O", 0.2956, 0.3147, 0.9097], ["Si", 0.9393, 0.9344, 0.9493], ["O", 0.8638, 0.3872, 0.9824], ["O", 0.1296, 0.276, 0.6578], ["O", 0.8573, 0.7738, 0.6299], ["O", 0.4798, 0.0306, 0.499], ["O", 0.6721, 0.5236, 0.7834], ["O", 0.1856, 0.7762, 0.9073], ["O", 0.0487, 0.4014, 0.9229], ["O", 0.8289, 0.9133, 0.5736], ["O", 0.8326, 0.475, 0.8294], ["O", 0.9872, 0.761, 0.7845], ["Si", 0.5246, 0.9432, 0.8034], ["Si", 0.7962, 0.0338, 0.589], ["O", 0.4944, 0.9793, 0.8938], ["O", 0.203, 0.1495, 0.9439], ["O", 0.3642, 0.2273, 0.8109], ["Si", 0.0659, 0.3515, 0.6884], ["O", 0.6196, 0.0513, 0.9571], ["O", 0.6007, 0.2473, 0.6208], ["O", 0.9094, 0.5531, 0.5112], ["O", 0.2865, 0.7076, 0.6889], ["O", 0.9057, 0.1018, 0.5789], ["O", 0.5669, 0.6507, 0.9267], ["O", 0.8993, 0.5833, 0.659], ["Si", 0.5193, 0.4925, 0.595], ["Si", 0.0145, 0.5916, 0.6818], ["O", 0.6891, 0.3741, 0.4928], ["O", 0.3752, 0.8399, 0.477], ["O", 0.3774, 0.4058, 0.9735], ["O", 0.6455, 0.5464, 0.7106], ["O", 0.1566, 0.6656, 0.9747], ["Si", 0.4932, 0.2586, 0.7361], ["O", 0.1856, 0.8896, 0.5929], ["Si", 0.6146, 0.9806, 0.9145], ["O", 0.0329, 0.215, 0.5377], ["O", 0.0412, 0.0006, 0.9679], ["O", 0.8584, 0.9482, 0.8346], ["O", 0.0081, 0.3752, 0.7971], ["Si", 0.3949, 0.3565, 0.4929], ["Si", 0.1979, 0.6829, 0.5114], ["O", 0.9392, 0.8288, 0.7233], ["O", 0.1051, 0.2017, 0.4674], ["O", 0.2949, 0.9057, 0.8608], ["O", 0.4804, 0.6061, 0.6699], ["O", 0.2796, 0.2526, 0.6026], ["O", 0.7777, 0.6881, 0.9335], ["Si", 0.1543, 0.0736, 0.7714], ["O", 0.5967, 0.8359, 0.6143], ["Si", 0.1591, 0.0246, 0.9463], ["O", 0.6975, 0.637, 0.6443], ["O", 0.1659, 0.8094, 0.5212], ["O", 0.9891, 0.612, 0.7276], ["O", 0.6524, 0.9448, 0.8133], ["O", 0.2505, 0.9471, 0.9621], ["Si", 0.9196, 0.7113, 0.7466], ["O", 0.429, 0.3577, 0.7574], ["O", 0.4795, 0.786, 0.7047], ["O", 0.4709, 0.2293, 0.9427], ["Si", 0.0548, 0.5185, 0.902], ["Si", 0.7424, 0.0143, 0.8365], ["Si", 0.7054, 0.4505, 0.8207], ["Si", 0.6841, 0.4414, 0.5318], ["O", 0.2467, 0.0463, 0.8031], ["O", 0.7964, 0.6662, 0.7489], ["O", 0.9394, 0.3131, 0.6918], ["O", 0.3442, 0.6383, 0.94], ["Si", 0.409, 0.7176, 0.6738], ["O", 0.0271, 0.5047, 0.8565], ["O", 0.4038, 0.7679, 0.6304], ["Si", 0.3575, 0.3511, 0.7976], ["Si", 0.6486, 0.6598, 0.4923], ["O", 0.524, 0.6255, 0.5921], ["Si", 0.6137, 0.3227, 0.6583], ["O", 0.4557, 0.0473, 0.8195], ["O", 0.9004, 0.7661, 0.8771], ["O", 0.2047, 0.4416, 0.5822], ["O", 0.1192, 0.3435, 0.7309], ["O", 0.1159, 0.3941, 0.5132], ["O", 0.4639, 0.246, 0.4837], ["Si", 0.8994, 0.7106, 0.9196], ["Si", 0.4228, 0.8845, 0.8713], ["O", 0.4508, 0.8133, 0.5572], ["O", 0.327, 0.6734, 0.5219], ["Si", 0.7135, 0.2217, 0.7816], ["O", 0.828, 0.9426, 0.9715], ["O", 0.2096, 0.079, 0.7286], ["O", 0.0039, 0.7977, 0.5692], ["O", 0.7, 0.0296, 0.8816], ["O", 0.7388, 0.7514, 0.4845], ["Si", 0.8236, 0.3317, 0.7124], ["Si", 0.8232, 0.648, 0.6285], ["O", 0.6428, 0.7272, 0.99], ["Si", 0.5325, 0.1499, 0.505], ["O", 0.9979, 0.4675, 0.5738], ["O", 0.5902, 0.9528, 0.6822], ["O", 0.7425, 0.0016, 0.6319], ["O", 0.1756, 0.8932, 0.6675], ["Si", 0.311, 0.3656, 0.5808], ["Si", 0.2159, 0.6686, 0.9328], ["Si", 0.1068, 0.8735, 0.5554], ["O", 0.6188, 0.4793, 0.8539], ["O", 0.6522, 0.1496, 0.4855], ["O", 0.4242, 0.7883, 0.9014], ["O", 0.4117, 0.1568, 0.7333], ["O", 0.733, 0.3268, 0.6773], ["Si", 0.0103, 0.2855, 0.9036], ["O", 0.6789, 0.572, 0.5248], ["O", 0.7016, 0.108, 0.5706], ["Si", 0.1281, 0.9523, 0.6291], ["O", 0.5973, 0.2097, 0.7592], ["Si", 0.4197, 0.7641, 0.5142], ["Si", 0.9415, 0.8875, 0.8643], ["O", 0.4255, 0.8492, 0.9906], ["O", 0.964, 0.214, 0.9388], ["O", 0.9381, 0.3385, 0.4779]]}, "definitions": "The barrier for holes is the channel's valence edge less the insulator's, and that for electrons is the insulator's conduction edge less the channel's. By our own rule, the glass's valence edge passes over one filled level for every 20 anions, which in oxides usually puts it 0.2 to 0.7 eV under the highest, and with nitrogen can put it further. Its conduction edge passes over up to as many empty levels that are spread over fewer than ten atoms.", "run_times": ["r²SCAN and HSE06 on the channel's crystal in our DFT code (8 atoms): 64 s on 16 vCPUs (AMD EPYC).", "melt, quench and vibrations of the glass with PET-MAD, 6 runs (117 atoms): 2,438 to 2,602 s each on 4 vCPUs (AMD EPYC).", "r²SCAN relaxation of the glass in our DFT code, 6 runs (117 atoms): 114 to 294 s each on 16 vCPUs (AMD EPYC, Intel Xeon).", "levels of the glass in our DFT code, once with HSE06 and twice with dielectric-dependent PBE0, 6 runs (117 atoms): 205 to 374 s each on 16 vCPUs (AMD EPYC, Intel Xeon).", "melt and quench of the insulator on the channel with PET-MAD, 10 runs (274 atoms): 615 to 1,414 s each on 16 vCPUs (AMD EPYC, Intel Xeon).", "r²SCAN relaxation of the stack in our DFT code, 10 runs (274 atoms): 260 to 654 s each on 16 vCPUs (AMD EPYC, Intel Xeon)."]}